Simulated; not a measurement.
{"title": "Selective deposition: a molecule's loss from a full layer of BuSH [butanethiol] on bare Ru(0001), by H₂O [water]", "notation": "A star marks what is bound to the surface. Where an atom or a bond is called the face's, it may be the layer's.", "scope": "Only a few sorts of loss were searched, and “the by-product” is whatever leaves the layer. The co-reactant has to react within the layer. Any that splits elsewhere on the metal and diffuses in is left out. No other isomer of what leaves was searched.", "series": [{"series": "Selective deposition: a molecule's loss from a layer of BuSH [butanethiol] on each surface, by H₂O [water]", "what_changes": "the surface"}, {"series": "Selective deposition: a molecule's loss from a layer of each inhibitor on bare Ru(0001), by H₂O [water]", "what_changes": "the inhibitor"}, {"series": "Selective deposition: a molecule's loss from a layer of BuSH [butanethiol] on bare Ru(0001), by each co-reactant", "what_changes": "the co-reactant"}], "method": {"slab": "The slab was cut from the bulk crystal, with 4 atomic layers. The lowest 2 are held at the bulk's places. Its pattern was then repeated in a wider cell. It carries a layer of C₄H₉S from BuSH, held by S–Ru bonds (BuSH → C₄H₉S* + ½ H₂), with 9 in the cell, or 5.7 per nm². Learned potentials proposed that packing, and it's full by our own criterion. For each sort of loss up to three molecules were tried, from the half that the potential finds better held (or the nearest pairs, for a disulfide), and the easiest is given. A weaker one may go sooner, and the last ones later. For this record DFT relaxed all but the 50 held atoms of the slab's 226 (Ru₁₀₀C₃₆H₈₁S₉), in a periodic cell of 13.49 by 13.49 Å at 120° (1.57 nm²) that is 30 Å high.", "dft": "Plane-wave PAW DFT, with a cutoff of 540 eV (around which the plane waves fade out), a 2×2 mesh of k-points shifted from Γ by 0.5 and 0.5 of a step, Gaussian smearing of 0.2 eV and a dipole correction. Each gas is one molecule in a box, at the same cutoff. Structures were converged on r²SCAN+rVV10's own forces, to 0.03 eV/Å unless a doubt says otherwise, by our optimiser, in which a learned potential only chooses the next point. Each energy is then a single point with a search for lower electronic states, magnetic ones included. The values in optB88-vdW, rev-vdW-DF2 and RPBE are such single points on r²SCAN+rVV10's structures, and not those methods' own minima or saddles. RPBE has no dispersion term, so can put a state that dispersion binds, as it does a large adsorbed molecule, far too high.", "search_for_poses": "The bound state is the lowest unreacted one that the searches for reactions met, so only places near the reacting sites were tried.", "search_for_reactions": "The sorts of reaction were chosen by rule, from the molecule's groups and the face's sites. Each was searched with the potential PET-MAD (PET-MAD-S 1.6, learned from r²SCAN without spin), with D3(BJ) added, from many docked starts at a few sites of each kind, by climbing from half-made bonds and by driving them. DFT followed the likeliest paths of the likeliest sorts, going by their tops and by how firmly their products are held. A product is its own path's, and a lower one may lie at another site. A saddle has a negative curvature in DFT, and was followed down on both sides. No barrier was searched for between the gas, the bound state and a path's own start. A lower path, or another reaction altogether, may exist.", "warnings": "The optimiser's points go through the program's interface for dynamics, which can warn of a trajectory's energy whenever the search jumps to an unrelated structure. A real change of electronic state at a given structure shows against its single point, and is then listed as a doubt.", "states": "All of these are r²SCAN+rVV10's, unless a key names another method. An atom's number is its place in the cell, and a bonded neighbour is any atom within about 1.3 times the sum of the covalent radii, which at a saddle can be a mere contact. Energies count from the surface before the step, with any arriving gas far away. An imaginary wavenumber is from DFT's curvature along a direction that the optimiser's model gave, so its size is a lower limit. Where a molecule has no bound empty level, its LUMO is a state of its box. The dipole is the whole cell's, and is positive where its positive end is on top. Lists of vibrations hold the other atoms still, and so can give a smaller imaginary one. Positions are those of the molecule and the atoms that hold it, with the vacuum along +z."}, "known_errors": ["This method's transition states missed our check against measurements: r²SCAN+rVV10 put 18 of 19, mostly of small molecules on silicon and metals, lower against the gas than experiments do, and was off by 0.38 eV on average (76% of their mean size, or 3.7 decades in a rate at 250 °C), and rev-vdW-DF2 by 0.30 eV (59%). A second check judged r²SCAN+rVV10's mean errors by pass marks that we fixed beforehand. Its measurements are mostly of small molecules, and its desorptions mostly of weakly bound ones, near 200 K. The 55 free-energy barriers to desorption from metals were 22% off, mostly too high, which passes, but is no better than guessing one value for all (rev-vdW-DF2 was 30% off, mostly too low, and misses). Without Au and Ag r²SCAN+rVV10's error is 32%, which would miss. The 31 on bare oxides and graphite were 18% off, which passes (rev-vdW-DF2 was 29% off, and misses). The 20 prefactors of desorption were 1.5 decades off, mostly too high, which only just passes, but is no better than guessing one value for all. The 16 free-energy barriers to a first reaction on metals were 26% off, mostly too low, which misses (rev-vdW-DF2 was 26% off, mostly too low, and misses). The 14 free-energy barriers to a layer's decomposition on metals were 51% off, mostly too high, which misses, and is no better than guessing one value for all (rev-vdW-DF2 was 50% off, and misses). The worst was four times too high, in a perfect layer that left its fragments no free site, and 3 more layers gave no value. The 10 chances that a precursor reacts at a collision were 4.2 decades off, too high in 8, which misses, and is no better than guessing one value for all (rev-vdW-DF2 was 4.0 decades off, too high in 8, and misses). About half of those references are our estimates from the dose that saturates a face, whereas the calculation is for its best site. The 12 chances that H₂ or CH₄ reacts at a collision with a metal were 1.6 decades off, too high in 12, which passes (rev-vdW-DF2 was 1.0 decades off, too high in 10, and passes). The 43 full layers' densities were 27% off, which misses. On metals the outcome was right for 42 of 43 molecules that react on heating, and 18 of 27 that leave whole, which misses. Another 5 of its slowest cases hadn't ended. No rate was checked for a precursor of Mo, Ru or Hf, on a native oxide, or for any precursor on a layer.", "Outside the rates, energies are electronic ones, extrapolated to no smearing, with no zero-point, thermal or entropy terms and no spin–orbit coupling. They hold for this slab and coverage, and the slab's size wasn't varied for this case.", "The layer is one small, perfect patch, and its neighbours' rearranging adds noise to every energy. A molecule beside a gap, a step or an earlier loss may go much sooner. One that has made further bonds to the face or to its neighbours, which this layer leaves out, may go much later.", "These are calculated steps on ideal slabs, and no forecast of whether or where a film grows, even where the methods agree. A rule that we built on such steps called 22 of 50 published cases of selective deposition rightly (44%), where always saying “no selectivity” gets 25."], "doubts": ["Some of these results are doubtful; see the notes after them."], "binding": {"value": {"quantity": "adsorption energy, which is negative where it binds. With its sign turned it's the barrier to desorption, if none lies in the way of adsorption", "eV": {"r²SCAN+rVV10": -0.24, "optB88-vdW": 0.0, "rev-vdW-DF2": -0.02, "RPBE": 0.88}, "agreement": "The slab's 3 methods with dispersion span 0.24 eV, or 100% of r²SCAN+rVV10's value. RPBE, without dispersion, has the opposite sign to r²SCAN+rVV10."}, "held_by": "1 hydrogen bond between its H and the face's S", "shortest_distances_Å": {"its H to the face's S": 2.3}, "states": {"the surface alone": {"bonded_neighbours_Å": {"S147": "C146 1.86, Ru82 2.37, Ru86 2.38, Ru87 2.85", "H195": "C187 1.10"}, "bader_charges_e": {"S147": -0.38, "H195": 0.0}, "work_function_eV": 2.86, "dipole_e_Å": 1.98}, "the free molecule": {"bonded_neighbours_Å": {"O227": "H228 0.96, H229 0.96", "H229": "O227 0.96"}, "bader_charges_e": {"O227": -1.13, "H229": 0.57}, "homo_lumo_gap_eV": {"r²SCAN+rVV10": 7.22}}, "the bound molecule": {"bonded_neighbours_Å": {"S147": "C146 1.86, Ru82 2.36, Ru86 2.38", "H195": "C187 1.09", "O227": "H228 0.97, H229 0.97", "H229": "O227 0.97"}, "bader_charges_e": {"S147": -0.38, "H195": 0.04, "O227": -1.2, "H229": 0.57, "sum over the atoms from the gas": -0.07}, "work_function_eV": 2.86, "dipole_e_Å": 1.97}}, "vibrations": {"method": "r²SCAN+rVV10, harmonic, with imaginary wavenumbers written as negative", "moving_atoms": "H3O", "zero_point_energy_less_the_reactants_eV": 0.08, "wavenumbers_per_cm": [3610, 3567, 3004, 1640, 1222, 1149, 521, 337, 285, 211, 160, 114]}, "positions_Å": "Ru82 8.08 3.15 12.31; Ru86 9.41 5.42 12.32; C146 7.47 5.11 15.46; S147 8.66 4.31 14.28; C187 13.73 5.47 16.75; H195 12.93 6.17 16.51; O227 10.95 6.09 15.67; H228 11.29 6.58 14.91; H229 10.47 5.37 15.22"}, "reactions": [{"sort": "the group's replacement by the co-reactant", "equation": "C₄H₉S* + H₂O → BuSH + OH*", "reacting_bonds": {"where_the_path's_search_began": "at a Ru atom bonded to nine Ru and one S, for the first molecule that was tried", "bonds_to_form": ["H228–S119"], "bonds_to_break": ["O227–H228"], "pairs_that_the_search_drew_together": ["O227–Ru78"], "bonds_free_to_break_or_stay": ["S119–Ru78", "S119–Ru79", "S119–Ru83"]}, "outcome": "One saddle was found on the path. The product has a lower form, which a learned potential found and DFT relaxed, and the way to it wasn't calculated.", "doubts": ["Some of these results are doubtful; see the notes after them."], "values": [{"quantity": "barrier, from the bound molecule to the highest saddle", "eV": {"r²SCAN+rVV10": 1.15, "optB88-vdW": 0.93, "rev-vdW-DF2": 1.01, "RPBE": 0.9}, "agreement": "The slab's 3 methods with dispersion span 0.22 eV, or 19% of r²SCAN+rVV10's value."}, {"quantity": "energy of the highest saddle, from the reactants apart", "eV": {"r²SCAN+rVV10": 0.91, "optB88-vdW": 0.92, "rev-vdW-DF2": 0.99, "RPBE": 1.78}, "agreement": "The slab's 3 methods with dispersion agree on the sign, and span 0.08 eV, or 9% of r²SCAN+rVV10's value. RPBE, without dispersion, has the same sign as r²SCAN+rVV10."}, {"quantity": "reaction energy with all the products on the surface, from the reactants apart", "eV": {"r²SCAN+rVV10": 0.85, "optB88-vdW": 0.89, "rev-vdW-DF2": 0.96, "RPBE": 1.74}, "agreement": "The slab's 3 methods with dispersion agree on the sign, and span 0.11 eV, or 13% of r²SCAN+rVV10's value. RPBE, without dispersion, has the same sign as r²SCAN+rVV10."}, {"quantity": "reaction energy with the by-product in the gas, from the reactants apart", "eV": {"r²SCAN+rVV10": 2.15, "optB88-vdW": 2.19, "rev-vdW-DF2": 2.06, "RPBE": 0.39}, "agreement": "The slab's 3 methods with dispersion agree on the sign, and span 0.13 eV, or 6% of r²SCAN+rVV10's value. RPBE, without dispersion, has the same sign as r²SCAN+rVV10."}, {"quantity": "the same, with the product in its settled form", "eV": {"r²SCAN+rVV10": 1.51, "optB88-vdW": 1.52, "rev-vdW-DF2": 1.43, "RPBE": 0.05}, "agreement": "The slab's 3 methods with dispersion agree on the sign, and span 0.09 eV, or 6% of r²SCAN+rVV10's value. RPBE, without dispersion, has the same sign as r²SCAN+rVV10."}, {"quantity": "desorption energy of the by-product, which includes the surface's relaxation afterwards, with no barrier searched for", "eV": {"r²SCAN+rVV10": 1.3, "optB88-vdW": 1.3, "rev-vdW-DF2": 1.1, "RPBE": -1.34}, "agreement": "The slab's 3 methods with dispersion agree on the sign, and span 0.20 eV, or 15% of r²SCAN+rVV10's value. RPBE, without dispersion, has the opposite sign to r²SCAN+rVV10."}], "states": [{"state": "the path's start", "is": "a minimum", "energy_eV": 0.28, "lengths_Å": {"H228–S119": 1.92, "O227–H228": 1.0, "O227–Ru78": 2.34, "S119–Ru78": 2.95, "S119–Ru79": 2.29, "S119–Ru83": 2.48}}, {"state": "the saddle", "is": "a saddle", "energy_eV": 0.91, "lengths_Å": {"H228–S119": 1.37, "O227–H228": 1.8, "O227–Ru78": 2.1, "S119–Ru78": 2.94, "S119–Ru79": 2.29, "S119–Ru83": 2.53}, "angles_deg": {"O227–H228–S119": 133, "Ru78–S119–H228": 65, "Ru79–S119–H228": 113, "Ru83–S119–H228": 113}, "imaginary_wavenumber_per_cm": 163, "bonded_neighbours_Å": {"Ru78": "O227 2.10, 9 Ru at 2.53 to 2.75", "Ru79": "S119 2.29, 9 Ru at 2.57 to 2.77", "Ru83": "S119 2.53, 9 Ru at 2.58 to 2.75", "S119": "H228 1.37, C118 1.83, Ru79 2.29, Ru83 2.53", "O227": "H229 0.97, Ru78 2.10", "H228": "S119 1.37"}, "bader_charges_e": {"Ru78": 0.24, "Ru79": 0.06, "Ru83": 0.08, "S119": -0.13, "O227": -1.11, "H228": 0.13}, "work_function_eV": 2.83, "dipole_e_Å": 1.99}, {"state": "the path's end", "is": "a minimum", "energy_eV": 0.85, "lengths_Å": {"H228–S119": 1.36, "O227–H228": 2.09, "O227–Ru78": 2.11, "S119–Ru78": 2.89, "S119–Ru79": 2.29, "S119–Ru83": 2.57}, "bonded_neighbours_Å": {"Ru78": "O227 2.11, 9 Ru at 2.52 to 2.75", "Ru79": "S119 2.29, 9 Ru at 2.57 to 2.76", "Ru83": "S119 2.57, 9 Ru at 2.58 to 2.75", "S119": "H228 1.36, C118 1.83, Ru79 2.29, Ru83 2.57", "O227": "H229 0.97, Ru78 2.11, Ru77 2.21", "H228": "S119 1.36"}, "bader_charges_e": {"Ru78": 0.22, "Ru79": 0.06, "Ru83": 0.08, "S119": -0.07, "O227": -1.09, "H228": 0.04}, "work_function_eV": 2.79, "dipole_e_Å": 2.02, "other_bonds_since_the_reactants": "Ru77–O227 formed"}, {"state": "the surface after the step", "is": "a minimum", "lengths_Å": {"O227–Ru78": 2.08}, "bonded_neighbours_Å": {"Ru78": "O227 2.08, 9 Ru at 2.57 to 2.73", "Ru79": "9 Ru at 2.54 to 2.71", "Ru83": "S203 2.44, 9 Ru at 2.58 to 2.74", "O227": "H229 0.97, Ru78 2.08, Ru77 2.20"}, "bader_charges_e": {"Ru78": 0.21, "Ru79": -0.01, "Ru83": 0.05, "O227": -1.08}, "work_function_eV": 2.84, "dipole_e_Å": 1.99, "other_bonds_since_the_reactants": "Ru77–O227 and Ru83–S203 formed"}, {"state": "the leaving gas", "is": "a molecule of C₄H₁₀S", "lengths_Å": {"H228–S119": 1.34}, "bonded_neighbours_Å": {"S119": "H228 1.34, C118 1.82", "H228": "S119 1.34"}, "bader_charges_e": {"S119": 0.0, "H228": -0.06}, "homo_lumo_gap_eV": {"r²SCAN+rVV10": 5.37}}, {"state": "the settled product", "bonded_neighbours_Å": {"Ru78": "O227 2.16, 9 Ru at 2.57 to 2.75", "Ru79": "O227 2.17, 9 Ru at 2.56 to 2.76", "Ru83": "S203 2.48, 9 Ru at 2.55 to 2.71", "O227": "H229 0.97, Ru78 2.16, Ru79 2.17"}, "bader_charges_e": {"Ru78": 0.19, "Ru79": 0.2, "Ru83": 0.07, "O227": -1.1}, "work_function_eV": 2.91, "dipole_e_Å": 1.93}], "vibrations_at_its_top": {"method": "r²SCAN+rVV10, harmonic, with imaginary wavenumbers written as negative", "moving_atoms": "C4H12ORuS", "zero_point_energy_less_the_reactants_eV": 0.03, "wavenumbers_per_cm": [3619, 3106, 3088, 3083, 3046, 3032, 3020, 3012, 3007, 2984, 2955, 2269, 1498, 1487, 1483, 1471, 1435, 1395, 1371, 1322, 1310, 1289, 1218, 1211, 1187, 1116, 1103, 1076, 1067, 1025, 946, 900, 878, 831, 784, 776, 731, 705, 560, 408, 400, 371, 284, 253, 236, 220, 211, 198, 193, 182, 169, 139, 129, 121, 89, 71, -154]}, "positions_Å": {"the saddle": "Ru78 6.83 0.79 12.27; Ru79 4.07 0.76 12.30; Ru83 5.40 3.07 12.33; C115 4.61 2.36 19.53; C116 3.90 1.75 18.33; C117 4.66 1.95 17.03; C118 3.86 1.47 15.83; S119 4.86 1.57 14.30; H120 4.66 3.45 19.43; H121 4.08 2.14 20.46; H122 5.63 1.99 19.62; H123 2.90 2.18 18.24; H124 3.75 0.67 18.49; H125 4.90 3.01 16.89; H126 5.62 1.42 17.08; H127 2.96 2.06 15.66; H128 3.58 0.42 15.91; O227 7.64 0.70 14.20; H228 5.94 0.88 14.77; H229 7.82 1.63 14.43", "the surface after the step": "Ru77 9.35 0.76 12.50; Ru78 6.75 0.79 12.31; Ru79 4.06 0.76 12.28; Ru83 5.40 3.10 12.32; O227 7.83 0.75 14.09; H229 7.81 1.67 14.41"}, "notes_on_the_results": {"doubts": ["The path's start lies 0.52 eV above the adsorbed complex. No path up to it was converged, so a higher saddle may lie there."]}}], "notes_on_the_results": {"doubts": ["The layer is crowded, in that its weakest molecule gains 1.0 eV less than a lone one in r²SCAN+rVV10. Any one molecule's loss can relieve that, so a fast loss may only thin the layer."]}, "run_times": ["r²SCAN+rVV10 relaxation, with the learned potential PET-MAD choosing the steps, 9 runs (214 to 229 atoms): 245 to 1,165 s each on 16 vCPUs (AMD EPYC, Intel Xeon).", "r²SCAN+rVV10 single point, with a search for lower electronic states, 15 runs (214 to 229 atoms): 1,968 to 5,708 s each on 16 vCPUs (AMD EPYC, Intel Xeon).", "r²SCAN+rVV10 relaxation of a molecule in the DFT code, with the learned potential PET-MAD choosing the steps, 3 runs (3 to 15 atoms): 14 to 87 s each on 8 vCPUs (AMD EPYC, Intel Xeon).", "r²SCAN+rVV10 single point of a molecule in the DFT code, with a search for lower electronic states, 3 runs (3 to 15 atoms): 15 to 85 s each on 8 vCPUs (AMD EPYC, Intel Xeon).", "search for the step's paths with the learned potential PET-MAD and D3(BJ) (229 atoms): 9,604 s on 32 vCPUs (AMD EPYC).", "r²SCAN+rVV10 search for saddles and their ends in the DFT code, with the learned potential PET-MAD choosing the steps, 2 runs (229 atoms): 5,012 to 7,642 s each on 16 vCPUs (AMD EPYC, Intel Xeon).", "anneals by molecular dynamics, and relaxations with a learned potential, and not DFT, 2 runs (214 atoms): 28 to 64 s each on one shared H100.", "rev-vdW-DF2 single point, with a search for lower electronic states, 2 runs (214 to 226 atoms): 1,018 to 1,158 s each on 16 vCPUs (AMD EPYC).", "optB88-vdW single point, with a search for lower electronic states, 2 runs (214 to 226 atoms): 1,114 to 1,658 s each on 16 vCPUs (AMD EPYC).", "RPBE single point, with a search for lower electronic states, 2 runs (214 to 226 atoms): 1,041 to 1,508 s each on 16 vCPUs (AMD EPYC, Intel Xeon).", "rev-vdW-DF2 single point of a molecule in the DFT code, with a search for lower electronic states, 3 runs (3 to 15 atoms): 9 to 50 s each on 8 vCPUs (AMD EPYC, Intel Xeon).", "optB88-vdW single point of a molecule in the DFT code, with a search for lower electronic states, 3 runs (3 to 15 atoms): 16 to 46 s each on 8 vCPUs (AMD EPYC, Intel Xeon).", "RPBE single point of a molecule in the DFT code, with a search for lower electronic states, 3 runs (3 to 15 atoms): 6 to 31 s each on 8 vCPUs (AMD EPYC, Intel Xeon).", "rev-vdW-DF2 single points on 4 structures in the DFT code, with a search for lower electronic states, 2 runs (229 atoms): 3,905 to 4,232 s each on 16 vCPUs (AMD EPYC).", "optB88-vdW single points on 4 structures in the DFT code, with a search for lower electronic states, 2 runs (229 atoms): 4,445 to 5,591 s each on 16 vCPUs (AMD EPYC).", "RPBE single points on 4 structures in the DFT code, with a search for lower electronic states, 2 runs (229 atoms): 3,833 to 3,987 s each on 16 vCPUs (AMD EPYC).", "r²SCAN+rVV10 force constants by finite differences in the DFT code, 11 runs (214 to 229 atoms): 592 to 12,873 s each on 16 vCPUs (AMD EPYC, Intel Xeon).", "r²SCAN+rVV10 force constants by finite differences in the DFT code, 2 runs (3 to 15 atoms): 57 to 1,311 s each on 8 vCPUs (AMD EPYC, Intel Xeon)."]}